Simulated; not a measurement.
{"formula": "Ti3Al", "space_group": "Pmmn", "property": "magnetic moments under pressure", "method": {"name": "r²SCAN, from cells of slightly less and more volume with the shape and atoms relaxed, at 0 K", "program": "dft", "known_error": "In our tests of r²SCAN on three strongly magnetic metals, the net moment's fall with pressure was within 12% of the measured one in two of them, but three times too small in YFe₂, and in 29 crystals whose d ln m/d ln V was 1 or more, another meta-GGA found no magnetic order in half, and typically differed by a factor of two in the rest."}, "caution": "Some of these results are doubtful; see the notes after them.", "structure": {"origin_choice": 2, "cell": {"a": 4.642, "b": 5.589, "c": 5.149}, "sites": [["Ti", "2a", 0.25, 0.25, 0.1387], ["Ti", "4e", 0.25, 0.0024, 0.6524], ["Al", "2b", 0.25, 0.75, 0.1644]], "relaxed_in": "r²SCAN", "starting_structure": "a calculated one from the Open Quantum Materials Database"}, "values": {"log_moment_slope_with_log_volume": null, "hydrostatic_bulk_modulus_GPa": 105}, "measured": ["Measured on Ti3Al (P63/mmc): bulk modulus 113 GPa."], "ground_state": {"method": "r²SCAN", "program": "dft", "energy_above_hull_meV_per_atom": 13, "magnetic_order": "antiferromagnetic"}, "notes_on_the_results": {"notes": ["With 2% less and more volume (steps of 0.02 in ln V), and the shape and atoms relaxed, in the same magnetic order, the pressure changes by +2.04 and −2.16 GPa, which is a bulk modulus of 105 GPa. Each 1% of volume changes a by 0.23%, b by 0.30% and c by 0.47%.", "The integral of the spin density's size, which is 0.32 μB per atom, changes by −67.04% when squeezed and by +22.35% when stretched. Those make no single slope, as where the spin state changes. The squeezed side alone gives a d ln m/d ln V of 33.52 and the stretched side 11.17, and neither counts as a result.", "The remaining notes are on the crystal's structure and ground state.", "The crystal lies 13 meV per atom above another structure of this formula, one from the Materials Project in space group P6_3/mmc.", "DFT often gives a metal weak moments that the real one lacks, so this one's may not be real."]}, "run_times": {"this_property": ["r²SCAN relaxation in a fixed cell, 10 runs (8 atoms, 672 k-points, spin-polarised): from 23 s (1 step) to 1.7 min (5 steps) on 16 vCPUs (AMD EPYC), summing to 10 min."]}}